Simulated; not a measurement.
{"formula": "VRe2O9", "space_group": "Cmc2_1", "property": "band gap and magnetic moments under pressure", "method": {"name": "r²SCAN+U+rVV10 (U = 1 eV on V), from cells of slightly less and more volume with the shape and atoms relaxed, at 0 K", "program": "dft", "known_error": "In our tests of r²SCAN on nine mostly stiff crystals without moments, the gap's dE/d ln V was on average 1.0 eV from the measured one and its dE/dP 7 meV per GPa, though a soft crystal's error per GPa can be many times that, and those tests say nothing of a magnet's slopes."}, "notes": ["Its molecules, chains or layers are only weakly bound to one another, so the modulus, and any slope per GPa, is rough.", "The slopes leave out spin–orbit coupling, which can change them.", "The remaining notes are on the crystal's structure and ground state.", "r²SCAN+U+rVV10 can choose the wrong magnetic order, or give one to a crystal that really has none.", "A U can give moments to a compound with one d electron that really has none, as it does the metal SrVO₃, and VO₂, whose ions really pair."], "values": {"gap_slope_with_pressure_meV_per_GPa": -51.0, "gap_slope_with_log_volume_eV": 1.75, "least_direct_gap_slope_with_log_volume_eV": 1.75, "log_moment_slope_with_log_volume": 0.16, "hydrostatic_bulk_modulus_GPa": 34.4}, "structure": {"cell": {"a": 5.675, "b": 14.418, "c": 8.733}, "sites": [["V", "4a", 0, 0.1153, 0], ["Re", "4a", 0, 0.2265, 0.4144], ["Re", "4a", 0, 0.4728, 0.0937], ["O", "4a", 0, 0.0623, 0.8434], ["O", "4a", 0, 0.1312, 0.5286], ["O", "4a", 0, 0.1901, 0.2268], ["O", "4a", 0, 0.3939, 0.2402], ["O", "4a", 0, 0.4158, 0.9227], ["O", "8b", 0.2491, 0.4563, 0.6063], ["O", "8b", 0.2446, 0.2119, 0.9583]], "relaxed_in": "r²SCAN+U+rVV10 (U = 1 eV on V)", "starting_structure": "a measured one from the Crystallography Open Database"}, "ground_state": {"method": "r²SCAN+U+rVV10", "program": "dft", "energy_above_hull_meV_per_atom": 0, "band_gap_eV": 2.09, "band_gap_with_spin_orbit_eV": 2.04, "magnetic_order": "antiferromagnetic"}, "notes_on_the_results": {"notes": ["With 2% less and more volume (steps of 0.02 in ln V), and the shape and atoms relaxed, in the same magnetic order, the pressure changes by +0.74 and −0.64 GPa, which is a bulk modulus of 34.4 GPa. Each 1% of volume changes a by 0.10%, b by 0.47% and c by 0.43%.", "The r²SCAN+U+rVV10 gap changes by −36 meV when squeezed and by +34 meV when stretched, so dE/d ln V is 1.75 eV and dE/dP is −51.0 meV per GPa.", "The gap stays direct, so the least direct gap has nearly the same slope.", "The integral of the spin density's size, which is 0.12 μB per atom, changes by −0.34% when squeezed and by +0.32% when stretched, so d ln m/d ln V is 0.16."]}, "run_times": {"this_property": ["r²SCAN+U+rVV10 relaxation in a fixed cell, 7 runs (48 atoms, 60 k-points, spin-polarised): from 3.3 min (4 steps) to 7.7 min (7 steps) on 16 vCPUs (AMD EPYC), summing to 37 min.", "r²SCAN+U+rVV10 single point with band energies, 3 runs (48 atoms, 60 k-points, bands at 23 k-points, spin-polarised): 1.9 to 2.2 min each on 16 vCPUs (AMD EPYC), summing to 6.3 min.", "Together these used 12 vCPU-hours."]}}